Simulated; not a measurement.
{"formula": "K2UWO6", "space_group": "I4/mmm", "property": "magnetic ordering temperature, exchange couplings and magnons", "method": {"name": "r²SCAN+U (U = 1 eV on uranium and 3 eV on W) fit to collinear orders' energies, with a classical Monte Carlo", "program": "The DFT code and UppASD 6.0.2", "known_error": "On oxides and fluorides with a U it was mostly too low, and came within a quarter of the measured ordering temperature for 7 of 9 in our first test but only 1 of 11 in a second, where it gave 0.1 to 2 times the measured one, and it was far too high for a ferromagnetic iodide."}, "notes": ["These values belong to the calculated collinear order, which may well not be the real one, and another order would have others.", "The couplings are from the energies of collinear orders, with the relaxed crystal held. 16 runs were made, in cells of up to 20 atoms. The k-meshes have 32 to 75 points.", "The Curie–Weiss temperature is much rougher than an ordering temperature, and can have the wrong sign where couplings compete.", "With the same couplings, quantum spins S would have mean-field and Curie–Weiss temperatures (S + 1)/S times as large as these classical ones.", "With a U the couplings and magnons may still be too strong. Classical spins order too low, which can hide that in the temperature.", "The remaining notes are on the crystal's structure and ground state.", "The ground state's moments on uranium are the spins alone, without the orbital moments that spin–orbit coupling brings. The real moments on uranium, and their order, may be quite different, or they may vanish.", "An order of f orbitals can distort a crystal far more here than it really does.", "The gap in r²SCAN+U may be too narrow, but a U on Mo or W can also open a gap in a crystal that is really a metal.", "The magnetic orders were compared without spin–orbit coupling, which is strong on W, and can change which is lowest.", "r²SCAN+U can choose the wrong magnetic order, or give one to a crystal that really has none."], "caution": "Some of these results are doubtful; see the notes after them.", "values": {"neel_temperature_K": null}, "structure": {"cell": {"a": 5.852, "c": 8.306}, "sites": [["K", "4d", 0, 0.5, 0.25], ["U", "2a", 0, 0, 0], ["W", "2b", 0, 0, 0.5], ["O", "4e", 0, 0, 0.2717], ["O", "8h", 0.2554, 0.2554, 0]], "relaxed_in": "r²SCAN+U (U = 1 eV on uranium and 3 eV on W)", "starting_structure": "a calculated one from the Alexandria database"}, "ground_state": {"method": "r²SCAN+U", "program": "dft", "energy_above_hull_meV_per_atom": 42, "magnetic_order": "antiferromagnetic"}, "notes_on_the_results": {"notes": ["Because of the f moments of U, none of the figures below is given as a value.", "They are fitted to E = −Σ J e·e over pairs of unit vectors, so a positive J favours parallel spins. There are 9 couplings, out to 8.3 Å, which take in those of longer bonds. Of the couplings, 2 are too small to tell from none, and taken as none. The fit misses the energies by 0.01 meV per spin, where those energies span 16 meV per spin. The spins are U 1.0 and W 1.0 μB, by the orders' net moments. Spin–orbit coupling is left out, and the functional describes the f moments of U badly, so what follows may be far from the truth.", "The chief couplings in meV, each with the first atom's number of such neighbours and how their spins lie: U–W +1.49 (4 at 4.14 Å, half opposed), +0.01 (2 at 4.15 Å, opposed), +0.01 (8 at 7.18 Å, parallel); W–W −6.69 (4 at 5.85 Å, opposed), +0.26 (4 at 8.28 Å, parallel); U–U −0.01 (8 at 5.86 Å, half opposed), −0.31 (4 at 8.28 Å, parallel).", "All of one atom's couplings add up to: U −1.22, W +27.8 meV. In such a sum each counts as positive where it favours this order. In the model, parallel spins lie 10 meV per spin above this order, with the structure held.", "Cooled in UppASD, the model ends in a spiral or canted state, 0.61 meV per spin below this order. That gain is 8.4% of the cooled state's energy. In that state the U–W pairs at 4.14 Å that are opposed in this order have a mean cosine of 0.00, and the U–W pairs at 4.14 Å that are parallel in this order have a mean cosine of 0.00.", "In a classical Monte Carlo (UppASD) the cooled state orders at 45 K, against 108 K in mean field. That state isn't the collinear order that was calculated. In one direction its order has next to no stiffness, since its layers or chains are hardly coupled or since couplings cancel, and a lone layer or chain of such spins never quite orders. So the Monte Carlo's figure is only an estimate: the temperature at which the order spreads across the finite sample that was simulated, or across one of its layers. Whether and where the real crystal orders would depend on its anisotropy and on quantum fluctuations, which are left out. The Curie–Weiss temperature is −29 K for these classical spins."]}, "run_times": {"this_property": ["r²SCAN+U single point, 16 runs (spin-polarised): from 13 s (10 atoms, 75 k-points) to 2.0 min (20 atoms, 32 k-points) on 4 vCPUs (Intel Xeon), summing to 15 min.", "UppASD, classical Heisenberg Monte Carlo temperature scan with the model's ground state (4 spins and 48 couplings per cell, supercells of some thousands of spins): 44 s on 16 vCPUs (AMD EPYC).", "Together these used 70 vCPU-minutes."]}}